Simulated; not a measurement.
{"formula": "La8Ir4Ag", "space_group": "C2/m", "property": "orbital make-up of the electronic states", "method": {"name": "r²SCAN, with Löwdin's projections of the states", "program": "our DFT code", "known_error": "In our tests on 61 crystals, our DFT code and VASP agreed within 0.05 eV on a centre and 1 point on a share nine times in ten, but another choice of orbitals often changes a share by 10 to 60% of itself, and typically moves a centre by 0.1 eV, or by 0.3 for an early metal's d and 0.7 for a metal's p."}, "notes": ["Our DFT code projects the states on free atoms' orbitals, made orthogonal by Löwdin's method, and our own script averages over energy, so counts and shares are approximate.", "A shell's centre is the mean energy of the middle 80% of its filled states, over all its element's atoms, and its marks are the means around their 10% and 90% points. Its count includes its share of the bonds, so a formally empty shell has one too.", "Energies are from the Fermi level, and states are counted down to −12 eV, or −17 for La 5d. A shell may have gaps between its marks, so its centre is a mean and needn't be a level. Weight in a distant band can pull a mark far out, and the centre too.", "Densities of states are of both spins, and are converged to about 5%, except beside narrow peaks and in dips. Those at the Fermi level are averaged over about 0.1 eV, so beside a steep edge they take in its tail.", "The rest of the states lies in shells that aren't named, such as most elements' outer s, or in no orbital, as between the atoms. Most metals' empty p shells aren't projected on, so their neighbours' counts and shares take in part of that weight.", "The d shell of La is wide enough to take in part of the neighbours' states, so its weight in the filled states and at the Fermi level can be too high.", "The f shell of La is empty in the free atom, so its count is mixed in from other states, and its weight in the filled states and at the Fermi level depends much on the projection.", "These states are calculated without spin–orbit coupling, which would split Ir 5d."], "values": {"filled_shells": {"La 5d": {"electrons_per_atom": 2.1, "centre_eV": -2.17, "lower_mark_eV": -3.6, "upper_mark_eV": -0.3}, "La 4f": {"electrons_per_atom": 0.2, "centre_eV": -2.34, "lower_mark_eV": -3.4, "upper_mark_eV": -0.3}, "Ir 5d": {"electrons_per_atom": 8.0, "centre_eV": -2.76, "lower_mark_eV": -3.4, "upper_mark_eV": -2.3}, "Ag 4d": {"electrons_per_atom": 9.8, "centre_eV": -5.24, "lower_mark_eV": -5.4, "upper_mark_eV": -5.1}}, "states_at_the_fermi_level_per_eV_per_atom": 0.73, "mean_states_per_eV_per_atom_in_ranges_from_the_fermi_level": {"−1.5 to 0 eV": 0.54, "−0.3 to 0 eV": 0.73, "0 to 0.3 eV": 0.87, "0 to 1.5 eV": 1.15}, "shares_at_the_fermi_level_percent": {"La 5d": 69, "La 4f": 6, "Ir 5d": 5, "the rest": 20}, "states_at_the_fermi_level_per_eV_per_atom_of_its_element": {"La 5d": 0.82, "La 4f": 0.069, "Ir 5d": 0.12, "Ag 4d": 0.026}}, "structure": {"cell": {"a": 18.33, "b": 4.281, "c": 12.44, "beta": 123.92}, "sites": [["La", "4i", 0.0799, 0, 0.6639], ["La", "4i", 0.1761, 0, 0.0246], ["La", "4i", 0.277, 0, 0.4028], ["La", "4i", 0.4527, 0, 0.7628], ["Ir", "4i", 0.1216, 0, 0.434], ["Ir", "4i", 0.3644, 0, 0.1587], ["Ag", "2a", 0, 0, 0]], "relaxed_in": "r²SCAN", "starting_structure": "a calculated one from the Alexandria database"}, "ground_state": {"method": "r²SCAN", "program": "our DFT code", "energy_above_hull_meV_per_atom": 25, "magnetic_order": "none"}, "notes_on_the_results": {"notes": ["Within 1.5 eV of the Fermi level the density of states, per eV and atom and averaged over about 0.1 eV, is highest (1.37) at the upper end of that range. Within 1.5 eV of the Fermi level it is lowest (0.25) at the lower end of that range."]}, "run_times": {"this_property": ["Our DFT code, r²SCAN single point with density of states (13 atoms, 9×9×9 k-mesh, 16×16×16 k-mesh for the density of states): 6.0 min on 16 vCPUs (AMD EPYC)."]}}